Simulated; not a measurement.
{"formula": "Cs2Y2UTe6", "space_group": "C2/m", "property": "magnetic ordering temperature, exchange couplings and magnons", "method": {"name": "r²SCAN+rVV10 fit to collinear orders' energies, with a classical Monte Carlo", "program": "The DFT code and UppASD 6.0.2", "known_error": "Our tests had too few crystals with such spins to give its error."}, "notes": ["These values belong to the calculated collinear order, which may well not be the real one, and another order would have others.", "The couplings are from the energies of collinear orders, with the relaxed crystal held. 10 runs were made, in cells of up to 22 atoms. The k-meshes have 24 to 30 points.", "The Curie–Weiss temperature is much rougher than an ordering temperature, and can have the wrong sign where couplings compete.", "With the same couplings, quantum spins S would have mean-field and Curie–Weiss temperatures (S + 1)/S times as large as these classical ones.", "The remaining notes are on the crystal's structure and ground state.", "A partly filled 5f shell has several states in r²SCAN, and a calculation can end in one that is up to 0.1 eV per atom above the lowest, with another gap and another ranking of the magnetic orders.", "The ground state's moments on uranium are the spins alone, without the orbital moments that spin–orbit coupling brings. The real moments on uranium, and their order, may be quite different, or they may vanish.", "With moments on an open 5f shell, the gap in r²SCAN+rVV10 was typically one to two thirds of HSE06's in our tests, both without spin–orbit coupling, which may narrow them.", "With spin–orbit coupling a gap in r²SCAN+rVV10 is usually too narrow, so it needn't be nearer the real one than the gap without.", "r²SCAN+rVV10 can choose the wrong magnetic order, or give one to a crystal that really has none."], "caution": "Some of these results are doubtful; see the notes after them.", "structure": {"cell": {"a": 7.636, "b": 13.242, "c": 9.448, "beta": 105.78}, "sites": [["Cs", "4g", 0, 0.1668, 0], ["Y", "4h", 0, 0.3324, 0.5], ["U", "2c", 0, 0, 0.5], ["Te", "4i", 0.2692, 0, 0.309], ["Te", "8j", 0.2318, 0.1645, 0.6922]], "relaxed_in": "r²SCAN+rVV10", "starting_structure": "a calculated one from the Alexandria database"}, "values": {"neel_temperature_K": null}, "ground_state": {"method": "r²SCAN+rVV10", "program": "dft", "energy_above_hull_meV_per_atom": 25, "magnetic_order": "antiferromagnetic"}, "notes_on_the_results": {"notes": ["Because of the f moments of U, none of the figures below is given as a value.", "They are fitted to E = −Σ J e·e over pairs of unit vectors, so a positive J favours parallel spins. There are 3 couplings, out to 9.4 Å, which take in those of longer bonds. Of the couplings, 1 is too small to tell from none, and taken as none. The fit misses the energies by 0.03 meV per spin, where those energies span 4.2 meV per spin. The spins are U 2.0 μB, by the orders' net moments. Spin–orbit coupling is left out, and the functional describes the f moments of U badly, so what follows may be far from the truth.", "The chief couplings in meV, each with the first atom's number of such neighbours and how their spins lie: U–U −1.11 (2 at 7.64 Å, opposed), −0.96 (4 at 7.64 Å, half opposed).", "All of one atom's couplings add up to: U +2.22 meV. In such a sum each counts as positive where it favours this order. In the model, parallel spins lie 4.1 meV per spin above this order, with the structure held.", "Cooled in UppASD, the model ends in a spiral or canted state, 0.41 meV per spin below this order. That gain is 27.2% of the cooled state's energy. In that state the U–U pairs at 7.64 Å that are parallel in this order have a mean cosine of −0.50, and the U–U pairs at 7.64 Å that are opposed in this order have a mean cosine of −0.50.", "In a classical Monte Carlo (UppASD) the cooled state orders at 3.5 K, against 12 K in mean field. That state isn't the collinear order that was calculated. In one direction its order has next to no stiffness, since its layers or chains are hardly coupled or since couplings cancel, and a lone layer or chain of such spins never quite orders. So the Monte Carlo's figure is only an estimate: the temperature at which the order spreads across the finite sample that was simulated, or across one of its layers. Whether and where the real crystal orders would depend on its anisotropy and on quantum fluctuations, which are left out. The Curie–Weiss temperature is −23 K for these classical spins.", "The remaining notes are on the crystal's structure and ground state.", "The ground state's band edges weren't searched for again with spin–orbit coupling, so its gap with that may be too wide."]}, "run_times": {"this_property": ["r²SCAN+rVV10 single point, 10 runs (22 atoms, spin-polarised): from 23 s to 53 s (both of those: 24 k-points) on 16 vCPUs (Intel Xeon), summing to 7.0 min.", "UppASD, classical Heisenberg Monte Carlo temperature scan with the model's ground state (2 spins and 6 couplings per cell, supercells of some thousands of spins): 69 s on 16 vCPUs (Intel Xeon).", "Together these used 2.2 vCPU-hours."]}}